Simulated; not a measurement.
{"material": "amorphous SiO₂/largely crystalline HfO₂ with an oxide layer of 75% Ga and 25% Ge", "family": "dipole layers between amorphous silica and largely crystalline hafnia", "design": {"dopant": "Ge", "codopant": "Ga", "share": 75}, "added_cations_1e14_per_cm2": {"Ga": 5.44, "Ge": 1.81}, "method": "Learned potentials made this structure. NEP89 quenched the two films, and PET-MAD relaxed them, and then, with every mass set to 25 u, melted the middle of the stack at 5000 K, held it at 3200 K for 4.5 ps, cooled it to 1400 K in 9 ps and then to 100 K, and relaxed it. r²SCAN at 500 eV (PAW, Γ point, dipole correction) then relaxed it for up to 12 steps, towards 0.12 eV/Å. Atoms tagged 0 stayed where the potentials put them, and those tagged 2 moved as one body. The undoped stacks' and crystalline oxides' values were calculated beforehand in the DFT code, with the same PAW files. A threshold shift is the vacuum step of a blank, which is the same stack with a layer of HfO₂, less this stack's.", "check_against_measurements": "This method missed its check: for six elements, differences between mean shifts were 0.32 V off, where 0.25 was allowed and predicting no change gives 0.44. That supports a large change's direction, and not its size. The other quantities are unchecked. No measured shift was compared for Ga. No measured shift was compared for Ge.", "limits": "There is no silicon channel, gate metal or fixed charge, and the layer was put at the interface by hand. The potentials have no explicit long-range electrostatics. PET-MAD's energies favour large dipoles more than r²SCAN's do, so it probably exaggerates differences between layers. The slab's free faces can set its gap. The melt's height is fixed by an assumed volume for each oxide, which the added thickness mostly repeats.", "note": "This is one small glass. Its step scatters from glass to glass by 0.6 to 1.2 V, depending on the layer, so only the mean of many is a prediction. A state's shares are as the DFT code divides it among the atoms, and another division would give other shares.", "zero_of_the_shifts": "The blank only adds HfO₂ to HfO₂, which should shift nothing, yet its vacuum step lies 0.26 ± 0.05 V from that of the stack with no layer, for an unknown cause. So the zero of these shifts is unsure by about that much, and those from the blank were mostly more negative than the measured ones.", "threshold_shift_of_all_cells_V": {"mean": 0.175, "standard_error": 0.072, "cells": 128, "mean_from_the_stack_with_no_layer": 0.44}, "r2SCAN": {"vacuum_step_hafnia_less_silica_eV": -2.218, "slab_gap_eV": 3.985, "highest_filled_state_shares": {"Si": 0.02, "O": 0.96, "Hf": 0.0, "Ga": 0.01, "Ge": 0.0}, "lowest_empty_state_shares": {"Si": 0.0, "O": 0.4, "Hf": 0.6, "Ga": 0.0, "Ge": 0.0}, "threshold_shift_V": 0.196, "largest_force_left_eV_per_angstrom": 0.072, "dopants": {"Ga": {"effective_coordination_number": 4.21, "oxygen_bond_angstrom": 1.865, "share_of_its_oxygens_on_Si": 0.26, "share_of_its_oxygens_on_Hf": 0.53}, "Ge": {"effective_coordination_number": 3.95, "oxygen_bond_angstrom": 1.743, "share_of_its_oxygens_on_Si": 0.62, "share_of_its_oxygens_on_Hf": 0.12}}, "Si_O_Si_bridges": 42, "oxygens_on_one_Si": 12, "O_O_bonds": 0}, "structure_from_the_learned_potentials": {"cell_angstrom": [10.5, 10.5, 29.0], "elements": "Si O Si O Si O Si Si O O O Si O Si O O O Si O O O O Si O Si O O O O Si O O O O O O Si Si Si Si Si O O O O O Si O O O O O O O O O Si O O O Si Si O O O Si O Si O O Si Si O O Hf Hf O O Hf O Hf O O O O Hf Hf O Hf O Hf O O Hf O O O O O Hf O Hf O O O O Hf O O O O Hf O O Hf O O Hf Hf O O Hf O Hf Hf O Hf O O O Hf O O O Hf O O O O O O Hf Hf O O O O O O O Ga Ga Ga O Ga O O Ga Ge O O O O Ge Ga", "tags": "010100001111110111111101100110010010111010000111100000100001010011010010121221122121122112221112211121211111221211112211122212121221221222121222111111111111111111111", "positions_angstrom": [[3.743, 9.258, 7.44], [5.974, 3.293, 10.953], [0.996, 9.025, 6.599], [4.909, 0.896, 10.878], [5.669, 6.847, 7.606], [3.729, 0.395, 7.654], [1.188, 6.043, 6.28], [9.689, 3.949, 6.048], [9.204, 8.888, 12.706], [4.742, 5.288, 15.835], [9.437, 1.568, 13.042], [8.74, 1.166, 9.495], [1.509, 7.208, 10.224], [1.04, 5.963, 11.146], [6.398, 7.084, 9.032], [3.852, 7.879, 16.117], [0.668, 3.08, 12.024], [2.748, 1.509, 14.272], [0.305, 4.875, 10.164], [8.827, 10.414, 10.495], [5.928, 4.592, 13.169], [10.123, 3.968, 14.709], [3.985, 4.706, 6.401], [6.669, 9.287, 11.537], [2.262, 3.502, 12.08], [5.349, 4.508, 5.475], [6.988, 3.467, 7.309], [9.111, 2.428, 10.416], [2.481, 0.52, 12.987], [10.188, 5.199, 8.714], [9.614, 4.097, 7.675], [1.33, 8.636, 13.128], [8.946, 6.193, 8.998], [3.477, 3.138, 6.639], [2.217, 5.137, 11.911], [4.702, 2.614, 8.721], [6.87, 4.306, 11.863], [10.379, 7.874, 13.2], [4.714, 2.436, 10.374], [4.295, 1.884, 7.336], [9.539, 2.75, 11.942], [2.595, 9.152, 6.291], [4.532, 5.652, 7.651], [8.241, 4.316, 5.343], [0.747, 9.041, 8.21], [3.25, 2.953, 10.903], [3.451, 6.321, 16.148], [8.46, 7.89, 10.532], [0.013, 6.542, 12.262], [8.18, 1.117, 6.304], [0.695, 7.567, 5.932], [9.844, 1.242, 8.314], [0.072, 10.287, 6.111], [0.232, 5.026, 5.462], [1.698, 9.714, 10.73], [2.716, 5.594, 5.876], [6.854, 4.629, 6.157], [5.634, 1.477, 6.524], [7.288, 1.22, 8.715], [8.361, 3.83, 12.326], [9.772, 1.103, 6.662], [8.268, 9.198, 11.401], [5.046, 8.304, 7.104], [3.22, 8.6, 8.834], [7.139, 5.638, 10.997], [7.696, 6.656, 9.891], [6.85, 6.189, 6.667], [1.734, 8.641, 9.494], [0.929, 5.877, 7.89], [10.278, 2.436, 5.864], [2.326, 9.595, 12.248], [7.044, 1.832, 7.219], [2.879, 2.977, 13.505], [2.921, 3.204, 21.644], [5.15, 1.625, 18.168], [1.672, 6.696, 23.231], [5.776, 4.951, 23.655], [9.209, 5.095, 19.796], [2.672, 10.221, 19.478], [0.526, 4.947, 23.657], [1.673, 3.198, 23.231], [1.516, 1.43, 19.732], [8.171, 3.198, 21.645], [6.694, 1.342, 19.534], [8.611, 9.571, 15.295], [9.584, 8.446, 22.127], [6.923, 3.199, 23.231], [1.464, 8.55, 19.885], [2.542, 3.217, 19.547], [0.528, 8.447, 23.651], [4.335, 8.45, 22.126], [5.45, 10.2, 21.841], [1.483, 4.955, 19.906], [5.189, 4.907, 18.348], [6.435, 1.015, 16.581], [0.528, 1.449, 23.654], [8.17, 6.702, 21.644], [9.314, 1.448, 20.017], [9.773, 5.244, 16.843], [10.494, 8.564, 18.426], [2.969, 4.952, 23.603], [4.954, 8.3, 17.814], [0.198, 6.695, 21.841], [4.031, 1.452, 19.964], [2.094, 5.822, 15.509], [9.409, 1.802, 16.046], [7.846, 10.239, 19.646], [6.659, 8.67, 19.327], [0.201, 3.199, 21.841], [2.919, 10.198, 21.643], [6.705, 5.088, 19.792], [9.585, 4.947, 22.128], [9.228, 8.481, 20.015], [4.033, 4.95, 20.008], [10.491, 1.54, 18.314], [1.419, 1.523, 15.171], [8.22, 1.452, 23.602], [1.672, 10.197, 23.228], [7.912, 7.89, 15.895], [1.107, 10.213, 17.983], [8.986, 10.365, 17.973], [9.586, 1.449, 22.127], [5.777, 1.449, 23.656], [6.921, 6.699, 23.23], [7.775, 3.294, 19.564], [2.97, 8.449, 23.601], [2.452, 6.715, 19.601], [2.969, 1.45, 23.596], [3.968, 8.285, 19.733], [8.217, 4.95, 23.599], [4.335, 4.95, 22.128], [3.853, 3.203, 17.998], [8.22, 8.449, 23.603], [8.169, 10.2, 21.646], [7.743, 6.836, 19.411], [5.449, 3.199, 21.842], [2.92, 6.699, 21.644], [5.778, 8.452, 23.654], [8.762, 7.531, 17.71], [0.196, 10.198, 21.841], [7.164, 3.93, 15.669], [4.337, 1.449, 22.125], [6.923, 10.199, 23.232], [5.449, 6.701, 21.84], [4.188, 10.248, 18.002], [3.536, 6.224, 17.853], [0.879, 6.785, 18.217], [0.996, 3.295, 18.114], [3.923, 1.069, 15.292], [5.904, 0.154, 13.613], [8.874, 3.706, 16.217], [10.397, 2.109, 14.468], [5.42, 0.021, 15.322], [8.946, 3.018, 18.045], [8.182, 0.478, 16.305], [6.243, 6.641, 17.867], [10.021, 7.238, 14.699], [0.11, 4.978, 18.507], [6.246, 5.097, 14.802], [3.881, 9.071, 12.152], [7.04, 6.632, 14.69], [6.333, 3.306, 18.118], [6.194, 8.99, 16.314], [5.278, 10.162, 12.078], [0.303, 5.601, 15.306]]}, "structure_after_r2SCAN": {"cell_angstrom": [10.5, 10.5, 29.0], "elements": "Si O Si O Si O Si Si O O O Si O Si O O O Si O O O O Si O Si O O O O Si O O O O O O Si Si Si Si Si O O O O O Si O O O O O O O O O Si O O O Si Si O O O Si O Si O O Si Si O O Hf Hf O O Hf O Hf O O O O Hf Hf O Hf O Hf O O Hf O O O O O Hf O Hf O O O O Hf O O O O Hf O O Hf O O Hf Hf O O Hf O Hf Hf O Hf O O O Hf O O O Hf O O O O O O Hf Hf O O O O O O O Ga Ga Ga O Ga O O Ga Ge O O O O Ge Ga", "tags": "010100001111110111111101100110010010111010000111100000100001010011010010121221122121122112221112211121211111221211112211122212121221221222121222111111111111111111111", "positions_angstrom": [[3.743, 9.258, 7.44], [5.881, 3.375, 10.952], [0.996, 9.025, 6.599], [4.765, 0.979, 10.828], [5.669, 6.847, 7.606], [3.729, 0.395, 7.654], [1.188, 6.043, 6.28], [9.689, 3.949, 6.048], [9.062, 9.028, 12.648], [4.521, 5.786, 15.659], [9.383, 1.706, 13.043], [8.732, 1.241, 9.481], [1.453, 7.323, 10.249], [0.971, 6.089, 11.156], [6.398, 7.084, 9.032], [3.663, 8.407, 15.849], [0.589, 3.213, 12.027], [2.617, 1.744, 14.246], [0.284, 4.957, 10.19], [8.786, 10.528, 10.516], [5.775, 4.822, 13.068], [10.004, 4.294, 14.612], [3.985, 4.706, 6.401], [6.565, 9.388, 11.508], [2.184, 3.649, 12.027], [5.349, 4.508, 5.475], [6.988, 3.467, 7.309], [9.086, 2.538, 10.369], [2.39, 0.684, 13.009], [10.188, 5.199, 8.714], [9.614, 4.097, 7.675], [1.212, 8.827, 13.077], [8.946, 6.193, 8.998], [3.477, 3.138, 6.639], [2.157, 5.281, 11.912], [4.702, 2.614, 8.721], [6.769, 4.411, 11.837], [10.268, 8.074, 13.124], [4.626, 2.526, 10.357], [4.295, 1.884, 7.336], [9.455, 2.853, 11.911], [2.595, 9.152, 6.291], [4.532, 5.652, 7.651], [8.241, 4.316, 5.343], [0.747, 9.041, 8.21], [3.159, 3.084, 10.846], [3.247, 6.857, 15.912], [8.406, 8.009, 10.446], [-0.057, 6.684, 12.273], [8.18, 1.117, 6.304], [0.695, 7.567, 5.932], [9.844, 1.242, 8.314], [0.072, 10.287, 6.111], [0.232, 5.026, 5.462], [1.702, 9.849, 10.688], [2.716, 5.594, 5.876], [6.854, 4.629, 6.157], [5.634, 1.477, 6.524], [7.288, 1.22, 8.715], [8.228, 3.87, 12.322], [9.772, 1.103, 6.662], [8.157, 9.299, 11.33], [5.046, 8.304, 7.104], [3.22, 8.6, 8.834], [7.159, 5.718, 10.995], [7.708, 6.705, 9.869], [6.85, 6.189, 6.667], [1.738, 8.723, 9.495], [0.929, 5.877, 7.89], [10.278, 2.436, 5.864], [2.254, 9.768, 12.239], [7.044, 1.832, 7.219], [2.815, 3.168, 13.449], [2.523, 3.757, 21.428], [4.791, 2.125, 17.865], [1.274, 7.249, 23.014], [5.377, 5.503, 23.438], [8.865, 5.652, 19.596], [2.337, 10.749, 19.257], [0.127, 5.5, 23.44], [1.274, 3.751, 23.014], [1.163, 1.957, 19.548], [7.772, 3.75, 21.428], [6.307, 1.83, 19.288], [8.46, 9.982, 15.154], [9.186, 8.999, 21.91], [6.524, 3.751, 23.014], [1.124, 9.077, 19.684], [2.202, 3.738, 19.316], [0.13, 9.0, 23.434], [3.936, 9.003, 21.91], [5.051, 10.753, 21.624], [1.139, 5.493, 19.694], [4.864, 5.407, 18.141], [6.241, 1.451, 16.421], [0.129, 2.001, 23.437], [7.771, 7.254, 21.427], [8.918, 1.986, 19.817], [9.494, 5.71, 16.648], [10.171, 9.092, 18.239], [2.57, 5.504, 23.386], [4.689, 8.786, 17.646], [-0.2, 7.248, 21.624], [3.669, 2.011, 19.715], [1.905, 6.299, 15.291], [9.227, 2.209, 15.966], [7.477, 10.747, 19.43], [6.315, 9.169, 19.133], [-0.198, 3.751, 21.624], [2.521, 10.75, 21.426], [6.359, 5.558, 19.596], [9.187, 5.499, 21.911], [8.877, 9.012, 19.817], [3.667, 5.492, 19.781], [10.154, 2.053, 18.138], [1.292, 1.819, 15.139], [7.821, 2.005, 23.386], [1.273, 10.75, 23.011], [7.771, 8.271, 15.656], [0.798, 10.739, 17.789], [8.696, 10.832, 17.822], [9.187, 2.002, 21.91], [5.379, 2.001, 23.439], [6.523, 7.252, 23.013], [7.39, 3.75, 19.344], [2.571, 9.001, 23.384], [2.128, 7.244, 19.374], [2.571, 2.003, 23.379], [3.626, 8.809, 19.556], [7.818, 5.502, 23.382], [3.936, 5.502, 21.911], [3.496, 3.725, 17.751], [7.822, 9.002, 23.386], [7.771, 10.753, 21.429], [7.411, 7.317, 19.216], [5.05, 3.752, 21.626], [2.522, 7.252, 21.427], [5.38, 9.004, 23.437], [8.464, 8.002, 17.533], [-0.202, 10.75, 21.624], [6.958, 4.452, 15.555], [3.939, 2.001, 21.908], [6.525, 10.752, 23.015], [5.05, 7.253, 21.623], [3.893, 10.72, 17.83], [3.273, 6.817, 17.625], [0.575, 7.318, 17.987], [0.653, 3.811, 17.916], [3.796, 1.406, 15.306], [5.756, 0.469, 13.509], [8.656, 4.13, 16.034], [10.292, 2.434, 14.425], [5.271, 0.339, 15.213], [8.611, 3.534, 17.864], [7.964, 0.888, 16.128], [5.94, 7.116, 17.71], [9.819, 7.554, 14.626], [-0.227, 5.513, 18.331], [6.018, 5.545, 14.629], [3.796, 9.207, 12.199], [6.762, 7.096, 14.448], [5.975, 3.794, 17.89], [6.043, 9.385, 16.193], [5.184, 10.29, 12.035], [0.141, 5.942, 15.192]]}, "run_times": ["melt and quench of 2 cells with the learned potential PET-MAD, 64 runs (165 atoms): 2,608 to 5,691 s each on 4 vCPUs (AMD EPYC, Intel Xeon).", "r²SCAN relaxation, 128 runs (165 atoms): 103 to 816 s each on 16 vCPUs (AMD EPYC, Intel Xeon).", "HSE06 single point, 4 runs (165 atoms): 396 to 759 s each on 16 vCPUs (AMD EPYC)."]}